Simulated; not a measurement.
{"formula": "VFeNi2", "space_group": "P4/mmm", "property": "orbital make-up of the electronic states", "method": {"name": "r²SCAN, with Löwdin's projections of the states", "program": "our DFT code", "known_error": "In our tests on 61 crystals, our DFT code and VASP agreed within 0.05 eV on a centre and 1 point on a share nine times in ten, but another choice of orbitals often changes a share by 10 to 60% of itself, and typically moves a centre by 0.1 eV, or by 0.3 for an early metal's d and 0.7 for a metal's p."}, "notes": ["Our DFT code projects the states on free atoms' orbitals, made orthogonal by Löwdin's method, and our own script averages over energy, so counts and shares are approximate.", "A shell's centre is the mean energy of the middle 80% of its filled states, over all its element's atoms, and its marks are the means around their 10% and 90% points. Its count includes its share of the bonds, so a formally empty shell has one too.", "Energies are from the Fermi level, and states are counted down to −12 eV, or −17 for V 3d. A shell may have gaps between its marks, so its centre is a mean and needn't be a level. Weight in a distant band can pull a mark far out, and the centre too.", "Densities of states are of both spins, and are converged to about 5%, except beside narrow peaks and in dips. Those at the Fermi level are averaged over about 0.1 eV, so beside a steep edge they take in its tail.", "The rest of the states lies in shells that aren't named, such as most elements' outer s, or in no orbital, as between the atoms. Most metals' empty p shells aren't projected on, so their neighbours' counts and shares take in part of that weight.", "The remaining notes are on the crystal's structure and ground state.", "r²SCAN puts the magnetic metals Cr, Fe and Co too low in energy beside many of their compounds, so one that has been made can seem unstable, most of all where that element is among its competing phases.", "r²SCAN can give a metal moments that are too large, or that the real one lacks, and can choose the wrong order."], "values": {"filled_shells": {"V 3d": {"electrons_per_atom": 3.9, "centre_eV": -2.64, "lower_mark_eV": -4.8, "upper_mark_eV": -0.6}, "Fe 3d": {"electrons_per_atom": 6.7, "centre_eV": -3.26, "lower_mark_eV": -4.9, "upper_mark_eV": -1.2}, "Ni 3d": {"electrons_per_atom": 8.8, "centre_eV": -2.51, "lower_mark_eV": -4.3, "upper_mark_eV": -1.1}}, "states_at_the_fermi_level_per_eV_per_atom": 0.73, "mean_states_per_eV_per_atom_in_ranges_from_the_fermi_level": {"−1.5 to 0 eV": 0.97, "−0.3 to 0 eV": 0.6, "0 to 0.3 eV": 0.76, "0 to 1.5 eV": 1.34}, "shares_at_the_fermi_level_percent": {"Ni 3d": 42, "V 3d": 33, "Fe 3d": 19, "the rest": 6}, "states_at_the_fermi_level_per_eV_per_atom_of_its_element": {"V 3d": 0.97, "Fe 3d": 0.55, "Ni 3d": 0.61}}, "structure": {"cell": {"a": 3.521, "c": 3.659}, "sites": [["V", "1a", 0, 0, 0], ["Fe", "1c", 0.5, 0.5, 0], ["Ni", "2e", 0, 0.5, 0.5]], "relaxed_in": "r²SCAN", "starting_structure": "a calculated one from the Alexandria database"}, "ground_state": {"method": "r²SCAN", "program": "our DFT code", "energy_above_hull_meV_per_atom": 38, "magnetic_order": "ferrimagnetic"}, "notes_on_the_results": {"notes": ["Within 1.5 eV of the Fermi level the density of states, per eV and atom and averaged over about 0.1 eV, is highest (2.31) at +1.15 eV. It stays above half of that from +0.63 to +1.48 eV. Within 1.5 eV of the Fermi level it is lowest (0.39) at −0.45 eV."]}, "run_times": {"this_property": ["Our DFT code, r²SCAN single point with density of states (4 atoms, 10×10×10 k-mesh, 6,498-point k-mesh for the density of states, spin-polarised): 59 s on 4 vCPUs (AMD EPYC)."]}}